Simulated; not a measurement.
{"formula": "Ti5Si3", "space_group": "I4/mcm", "property": "surface energy and work function", "of": {"face": "(1 0 1)", "terminations": ["Ti, with Si at 0.38 Å beneath it as cut", "Si, with Ti at 0.64 Å beneath it as cut"]}, "method": {"name": "r²SCAN on a slab", "program": "dft", "known_error": "In our r²SCAN tests on four faces of Fe and Ni, work functions were 0.25 to 1.0 eV too low, and Fe's mean surface energy matched measurement; other magnets' are untested."}, "notes": ["The slab was started in the crystal's magnetic order, and no other was tried at the face.", "The surface stress is rough: in our test on one face of a metal, it went from 0.8 to 1.9 N/m with the mesh and the thickness.", "The moments are sizes, for each element's outermost atoms, however deep those lie. Each is within a sphere whose radius is about 0.4 of its atom's shortest bond, so a change in that bond at the face changes the value by that alone.", "The cut breaks 32.4 Ti–Ti (2.76 to 3.45 Å) and 27.7 Ti–Si (2.56 to 2.87 Å) bonds per nm², for the two new faces together.", "The slab's two sides differ, so its energy and stress are their means, and any pair of numbers is in the order of the terminations.", "The slab is bare and stoichiometric. A learned potential (PET-OMat) chose its cut and starting positions, from which r²SCAN relaxed it, with its middle held. A reconstruction may have been missed, and no other thickness was tried."], "caution": "Some of these results are doubtful; see the notes after them.", "values": {"mean_surface_energy_J_per_m2": 2.31, "work_function_eV": [3.66, 4.27], "mean_tensile_surface_stress_averaged_over_directions_N_per_m": 0.9, "outer_atoms_move_out_from_slab_middle_A": [{"Ti": -0.22}, {"Si": 0.06}], "moment_within_spheres_of_topmost_atoms_μB": [{"Ti": 0.55}, {"Ti": 0.98}], "their_moment_within_spheres_in_the_crystal_μB": [{"Ti": 0.43}, {"Ti": 0.43}]}, "measured": ["Measured on Ti5Si3 (P63/mcm): work function 3.71 eV."], "structure": {"cell": {"a": 6.545, "c": 11.481}, "sites": [["Ti", "4c", 0, 0, 0], ["Ti", "16l", 0.1666, 0.6666, 0.1505], ["Si", "4a", 0, 0, 0.25], ["Si", "8h", 0.3706, 0.8706, 0]], "relaxed_in": "r²SCAN", "starting_structure": "a calculated one from the Alexandria database", "slab": {"atoms": 64, "thickness_A": 11.4, "surface_cell": {"a": 6.55, "b": 13.22, "gamma": 90.0}}}, "ground_state": {"method": "r²SCAN", "program": "dft", "energy_above_hull_meV_per_atom": 47, "magnetic_order": "antiferromagnetic"}, "notes_on_the_results": {"notes": ["Another cut of this face gives 2.34 J/m², as the mean of its two sides.", "Another cut of this face, which the learned potential puts about as low or lower, wasn't calculated to the end or failed a check.", "The remaining notes are on the crystal's structure and ground state.", "The crystal lies 47 meV per atom above another structure of this formula, a measured one (COD 1541130) in space group P6_3/mcm.", "DFT often gives a metal weak moments that the real one lacks, so this one's may not be real."]}, "run_times": {"this_property": ["The learned potential PET-OMat, first guess at the structure, which DFT may not use (32 atoms): 10 s on 4 vCPUs (AMD EPYC).", "The learned potential PET-OMat, screening and relaxations of candidate slabs, 5 runs: from 35 s (at most 96 atoms, 1 face) to 2.3 min (at most 96 atoms, 7 faces) on 16 vCPUs, summing to 6.7 min.", "r²SCAN relaxation in a fixed cell, 6 runs (spin-polarised, cell with vacuum): from 2.0 min (32 atoms, 36 k-points, 4 steps) to 12 min (96 atoms, 16 k-points, 7 steps) on 16 vCPUs (AMD EPYC), summing to 38 min.", "r²SCAN single point, 9 runs (spin-polarised): from 51 s (32 atoms, 486 k-points) to 11 min (64 atoms, 45 k-points, cell with vacuum) on 16 vCPUs (AMD EPYC), summing to 42 min.", "r²SCAN relaxation in a fixed cell, with its SCF unconverged (64 atoms, 18 k-points, spin-polarised, cell with vacuum, 2 steps): 61 min on 16 vCPUs (AMD EPYC).", "r²SCAN relaxation in a fixed cell, unfinished (64 atoms, 18 k-points, spin-polarised, cell with vacuum): 6.3 h on 32 vCPUs (AMD EPYC).", "Together these used 240 vCPU-hours.", "These runs were for 7 cuts of its faces together."]}}